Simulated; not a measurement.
{"formula": "PuSe2Cl4", "space_group": "P-1", "property": "electric field gradients and quadrupole couplings", "method": {"name": "r²SCAN+rVV10", "program": "dft", "known_error": "In our tests on 74 crystals, none a known magnet or with a U, 83 quadrupole couplings lay typically 10% from the measured ones, but small ones can be far off, and in four salts with nearly degenerate d orbitals Fe's Mössbauer splittings were mostly 1.6 to 3 times too large."}, "notes": ["The gradients are for atoms at rest. Vzz is the tensor's principal value of largest size. A coupling is the size of eQVzz/h, for the isotope's tabulated quadrupole moment Q (Stone, IAEA, INDC(NDS)-0833, 2021). A site's number counts its element's sites in the structure's order.", "Spin–orbit coupling is left out, which can move the gradients at and beside Pu. In our tests it moved some heavy elements' by next to nothing, and Bi's in Bi₂Se₃ by over half.", "The gradients are those of the magnetic state, whose order, uneven filling of the orbitals or slight distortion can give a site a gradient or an asymmetry that the structure's symmetry forbids. Where it makes a site's atoms differ, the largest is given. An NQR line leaves out the hyperfine field of that order, which would split it.", "The remaining notes are on the crystal's structure and ground state.", "A partly filled 5f shell has several states in r²SCAN, and a calculation can end in one that is up to 0.1 eV per atom above the lowest, with another gap and another ranking of the magnetic orders.", "r²SCAN+rVV10 can give a metal moments that are too large, or that the real one lacks, and can choose the wrong order."], "caution": "Some of these results are doubtful; see the notes after them.", "values": {"sites": {"Pu": {"Vzz_1e21_V_per_m2": null}, "Se": {"Vzz_1e21_V_per_m2": 38.0, "asymmetry": 0.54}, "Cl1": {"Vzz_1e21_V_per_m2": 5.07, "asymmetry": 0.25, "Vzz_axis": "at 15° to its shortest bond (to Pu)", "isotope": "35Cl", "quadrupole_coupling_size_MHz": 10.0, "highest_NQR_line_MHz": 5.06}, "Cl2": {"Vzz_1e21_V_per_m2": -5.85, "asymmetry": 0.08, "Vzz_axis": "at 87° to its shortest bond (to Pu)", "isotope": "35Cl", "quadrupole_coupling_size_MHz": 11.6, "highest_NQR_line_MHz": 5.79}}}, "structure": {"cell": {"a": 3.923, "b": 6.928, "c": 8.039, "alpha": 86.14, "beta": 77.74, "gamma": 90.96}, "sites": [["Pu", "1a", 0, 0, 0], ["Se", "2i", 0.2571, 0.4043, 0.4858], ["Cl", "2i", 0.1735, 0.9141, 0.6897], ["Cl", "2i", 0.4613, 0.7402, 0.0708]], "relaxed_in": "r²SCAN+rVV10", "starting_structure": "a calculated one from the Alexandria database"}, "ground_state": {"method": "r²SCAN+rVV10", "program": "dft", "energy_above_hull_meV_per_atom": 135, "magnetic_order": "ferromagnetic", "kind_of_order_is_decided_in_this_method": false}, "notes_on_the_results": {"notes": ["In 10²¹ V/m², Vzz comes out as −28.3 (asymmetry 0.32) at Pu. That isn't given as a value, since the f shell may be partly filled, and this calculation can't be relied on for which of its orbitals are filled.", "By Löwdin's projections, Cl1's p orbital along the axis of Vzz holds 1.72 electrons, and the two across it 1.82 each on average; Cl2's p orbital along the axis of Vzz holds 1.83 electrons, and the two across it 1.74 each on average. These counts move charge from anions to cations, so they compare only between sites with like neighbours, and to about 0.03 electron. In our tests an imbalance of under 0.2 electron followed the gradient poorly.", "At Se, a coarser mesh of k-points may change the gradient by up to a quarter, or by 0.04 × 10²¹ V/m² where it is small.", "The remaining notes are on the crystal's structure and ground state.", "Started from a learned potential's guess instead, DFT relaxes the crystal into another form, with space group P-1 and 28.61 Å³ per atom, which is 25 meV per atom lower, and which the energy above the hull doesn't count.", "The ground state's moments on plutonium are the spins alone, without the orbital moments that spin–orbit coupling brings. The real moments on plutonium, and their order, may be quite different, or they may vanish.", "The magnetic order is undecided, since the lowest states are too close to rank with confidence.", "r²SCAN puts the filled 5f levels of plutonium too high and the empty ones too low, which can close a gap, and then makes its magnetic order unreliable. Such salts are usually insulators, so the real crystal may well have a gap."]}, "run_times": {"this_property": ["r²SCAN+rVV10 single point with electric field gradients, 2 runs (7 atoms, spin-polarised): 5.1 min (896 k-points) and 12 min (1,890 k-points) on 16 vCPUs (Intel Xeon).", "r²SCAN+rVV10 single point (7 atoms, 576 k-points, spin-polarised): 2.4 min on 16 vCPUs (Intel Xeon).", "Together these used 5.1 vCPU-hours."]}}